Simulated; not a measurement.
{"formula": "YBi3O6", "space_group": "R-3", "property": "dielectric response", "method": {"name": "r²SCAN perturbation theory, at 0 K", "program": "dft", "known_error": "In our tests of r²SCAN on salts of Pb or Bi, without spin–orbit coupling, the static permittivity was typically 17% from the measured one and up to 68% (12 crystals), and no electronic permittivity under 10 was compared with a measurement."}, "notes": ["The indices and the reflectance, at normal incidence, hold well below the gap and above the vibrations, and the polarisability is by Clausius and Mossotti's relation. A single permittivity is a mean over directions, and the single index and the reflectance follow from the mean electronic permittivity. The principal indices are listed lowest first, and the birefringence is their spread.", "Tensors have x along a and y in the plane of a and b, and a Born tensor is that of the atom at its site's listed position, with a row for each direction of the field. An element's sites are numbered in the structure's order.", "The listed frequencies are harmonic, at Γ and transverse, with each degenerate set given once. Stability away from Γ wasn't calculated.", "The remaining notes are on the crystal's structure and ground state.", "With spin–orbit coupling a gap in r²SCAN is usually too narrow, so it needn't be nearer the real one than the gap without."], "structure": {"cell": {"a": 10.379, "c": 11.126}, "sites": [["Y", "3a", 0, 0, 0], ["Y", "3b", 0, 0, 0.5], ["Bi", "18f", 0.0496, 0.2561, 0.2078], ["O", "18f", 0.0212, 0.1739, 0.8649], ["O", "18f", 0.0517, 0.2044, 0.3917]], "relaxed_in": "r²SCAN", "starting_structure": "a calculated one from the Materials Project"}, "values": {"static_permittivity": 35.8, "electronic_permittivity": 5.1, "ionic_permittivity": 30.7, "refractive_index": 2.26, "principal_refractive_indices": [2.191, 2.292, 2.292], "birefringence": 0.101, "reflectance_below_the_gap": 0.149, "electronic_polarisability_Å3_per_formula_unit": 23.9, "static_permittivity_tensor": [[44.1, 0, 0], [0, 44.1, 0], [0, 0, 19.3]], "electronic_permittivity_tensor": [[5.26, 0, 0], [0, 5.26, 0], [0, 0, 4.8]], "born_charges_e": [{"site": "Y1", "mean": 3.83, "tensor": [[3.01, 0.01, 0], [-0.01, 3.01, 0], [0, 0, 5.48]]}, {"site": "Y2", "mean": 4.26, "tensor": [[4.5, 0.25, 0], [-0.25, 4.5, 0], [0, 0, 3.76]]}, {"site": "Bi", "mean": 3.99, "tensor": [[4.32, 0.11, 0.19], [0.27, 4.0, 1.08], [0.45, 0.25, 3.66]]}, {"site": "O1", "mean": -2.8, "tensor": [[-3.62, -0.49, -0.29], [-0.26, -2.96, 0.05], [-0.31, 0.1, -1.81]]}, {"site": "O2", "mean": -2.54, "tensor": [[-1.72, -0.31, -0.11], [-0.61, -2.52, -0.12], [-0.28, 0.44, -3.39]]}], "infrared_active_frequencies_cm-1": [44, 44, 76, 77, 114, 138, 160, 191, 191, 219, 235, 236, 270, 333, 340, 352, 399, 406, 498, 554], "permittivity_that_each_adds": [1.57, 2.96, 3.56, 0.02, 12.3, 0.7, 1.42, 0.12, 0.85, 0.34, 0.98, 0.55, 3.49, 0.61, 0.32, 0.0, 0.06, 0.03, 0.7, 0.13], "other_optical_frequencies_cm-1": [65, 75, 98, 105, 122, 132, 183, 184, 230, 261, 288, 292, 357, 365, 446, 502, 559, 623], "highest_polar_longitudinal_frequency_cm-1": 630}, "ground_state": {"method": "r²SCAN", "program": "dft", "energy_above_hull_meV_per_atom": 88, "magnetic_order": "none"}, "notes_on_the_results": {"notes": ["Of the 30.7 that the ions add to the mean permittivity, 12.3 comes from the vibration at 114 cm⁻¹ (kinetic energy 62% O, 20% Bi and 18% Y), 3.56 from that at 76 cm⁻¹ (76% Bi, 14% Y and 11% O) and 3.49 from that at 270 cm⁻¹ (69% O and 23% Y). The lowest vibration that adds 0.1 or more is at 44 cm⁻¹ (92% Bi), and adds 1.57. The polar vibrations' mean frequency, weighted by what each adds and taken over inverse squares, is 87 cm⁻¹.", "The lowest optical vibration's kinetic energy is 92% Bi, and the highest one's 98% O.", "The structure's symmetry forbids piezoelectricity.", "The remaining notes are on the crystal's structure and ground state.", "Without spin–orbit coupling, a wide gap in r²SCAN of an oxide of Bi is typically within about 10% of the measured edge of absorption."]}, "run_times": {"this_property": ["r²SCAN DFPT Γ-point phonons, permittivity and Born charges with their ground state (20 atoms, 54 k-points, further k-points of its own for the field's response): 5 s on one H100 GPU."]}}